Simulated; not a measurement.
{"formula": "CaMgSi", "space_group": "P2_1/m", "property": "band gap under pressure", "method": {"name": "r²SCAN, from cells of slightly less and more volume with the shape and atoms relaxed, at 0 K", "program": "dft", "known_error": "In our tests of r²SCAN on nine mostly stiff crystals without moments, the gap's dE/d ln V was on average 1.0 eV from the measured one and its dE/dP 7 meV per GPa, though a soft crystal's error per GPa can be many times that."}, "caution": "The crystal's structure or ground state is in some doubt; see the notes after the results.", "structure": {"cell": {"a": 7.334, "b": 4.431, "c": 12.625, "beta": 90.17}, "sites": [["Ca", "2e", 0.0074, 0.25, 0.2959], ["Ca", "2e", 0.5207, 0.25, 0.3779], ["Ca", "2e", 0.6494, 0.25, 0.0859], ["Mg", "2e", 0.0147, 0.25, 0.908], ["Mg", "2e", 0.1488, 0.25, 0.5405], ["Mg", "2e", 0.6497, 0.25, 0.7909], ["Si", "2e", 0.2268, 0.25, 0.0906], ["Si", "2e", 0.2773, 0.25, 0.7505], ["Si", "2e", 0.7709, 0.25, 0.5778]], "relaxed_in": "r²SCAN", "starting_structure": "a calculated one from the Alexandria database"}, "values": {"gap_slope_with_pressure_meV_per_GPa": -24.1, "gap_slope_with_log_volume_eV": 1.28, "least_direct_gap_slope_with_log_volume_eV": 1.28, "hydrostatic_bulk_modulus_GPa": 53.1}, "ground_state": {"method": "r²SCAN", "program": "dft", "energy_above_hull_meV_per_atom": 8, "band_gap_eV": 0.28, "magnetic_order": "none"}, "notes_on_the_results": {"notes": ["With 1% less and more volume (steps of 0.01 in ln V), and the shape and atoms relaxed, the pressure changes by +0.54 and −0.52 GPa, which is a bulk modulus of 53.1 GPa. Each 1% of volume changes a by 0.33%, b by 0.30% and c by 0.36%, and the angles too.", "The r²SCAN gap changes by −13 meV when squeezed and by +13 meV when stretched, so dE/d ln V is 1.28 eV and dE/dP is −24.1 meV per GPa.", "The gap stays direct, so the least direct gap has nearly the same slope.", "The remaining notes are on the crystal's structure and ground state.", "The crystal lies 8 meV per atom above another structure of this formula, a measured one (COD 4000954) in space group Pnma.", "In r²SCAN, a gap as narrow as this crystal's is often half the real one, or less."]}, "run_times": {"this_property": ["r²SCAN relaxation in a fixed cell, 7 runs (18 atoms, 100 k-points): from 9 s (1 step) to 18 s (3 steps) on 16 vCPUs (AMD EPYC), summing to 1.7 min.", "r²SCAN single point with band energies, 3 runs (18 atoms, 60 k-points, bands at 116 k-points): 14 to 16 s each on 16 vCPUs (AMD EPYC), summing to 46 s.", "Together these used 39 vCPU-minutes."]}}